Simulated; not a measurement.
{"formula": "NiSO4·H2O", "space_group": "C2/c", "property": "effective masses", "method": {"name": "r²SCAN+U without spin–orbit coupling or phonons, as the bare bands' conductivity masses, averaged over each edge's carriers at 300 K", "program": "The DFT code and BoltzTraP2 26.3.1"}, "notes": ["A carrier's mass is the harmonic mean over directions.", "The distance to the next band is the least at one k-point, among the states within 0.1 eV of the edge.", "The moments are held in their order, which a real crystal may have lost at 300 K. Another order, even of nearly the same energy, can halve or double a heavy mass.", "Values are capped at 50 mₑ. A heavier mass is only rough, and the interpolation's noise can make it far too light.", "These masses can depend strongly on the U, and with the same U two codes differed by a quarter in one of our tests. Real carriers in such a crystal may hop as small polarons, which are left out.", "The remaining notes are on the crystal's structure and ground state.", "In our tests on oxides of divalent Mn or Ni, the gap in r²SCAN with a U was mostly too narrow, by up to 1.8 eV.", "r²SCAN+U can choose the wrong magnetic order, or give one to a crystal that really has none."], "caution": "Some of these results are doubtful; see the notes after them.", "values": {"electron_mass_mₑ": "over 50", "electron_masses_by_direction_mₑ": {"along b": "over 50", "at 3° from c": "over 50", "at 3° from the normal to the bc plane": "over 50"}, "electron_density_of_states_mass_mₑ": 42, "effective_density_of_conduction_states_at_300_K_per_cm3": 6.8e+21, "distance_to_the_next_conduction_band_of_its_spin_eV": 0.0, "hole_mass_mₑ": 3.7, "hole_masses_by_direction_mₑ": {"at 2° from c": 2.2, "along b": 2.8, "at 2° from the normal to the bc plane": "over 50"}, "hole_density_of_states_mass_mₑ": 5.9, "effective_density_of_valence_states_at_300_K_per_cm3": 3.6e+20, "distance_to_the_next_valence_band_of_its_spin_eV": 0.15}, "structure": {"cell": {"a": 6.762, "b": 7.694, "c": 7.409, "beta": 116.81}, "sites": [["Ni", "4c", 0.25, 0.25, 0], ["H", "8f", 0.0872, 0.0454, 0.7038], ["S", "4e", 0, 0.4107, 0.25], ["O", "4e", 0, 0.8793, 0.25], ["O", "8f", 0.0162, 0.302, 0.0943], ["O", "8f", 0.2009, 0.4766, 0.8424]], "relaxed_in": "r²SCAN+U (U = 2.4 eV on Ni)", "starting_structure": "a measured one from the Crystallography Open Database"}, "ground_state": {"method": "r²SCAN+U", "program": "dft", "energy_above_hull_meV_per_atom": 0, "magnetic_order": "antiferromagnetic"}, "notes_on_the_results": {"notes": ["Electrons: 65 mₑ along b, 80 at 3° from c and 370 at 3° from the normal to the bc plane, with a harmonic mean of 98. Their density-of-states mass, with all bands and valleys, is 41.7 mₑ. Two bands of one spin meet at the edge.", "Holes: 2.21 mₑ at 2° from c, 2.80 along b and 89 at 2° from the normal to the bc plane, with a harmonic mean of 3.65. Their density-of-states mass, with all bands and valleys, is 5.94 mₑ. At the edge's own wavevector, the next band of its spin lies 0.22 eV lower. Among the states within 0.1 eV of the edge, that vertical distance falls to about 0.15 eV.", "The magnetic cell is twice as large as the crystal's primitive cell. That folds the bands, so the next band can be the same one, brought from another wavevector."], "on_the_method": {"known_error": "We have no test on magnets or on bands as narrow as its electrons' and holes', whose masses depend strongly on the functional and the U, and whose real carriers often hop as small polarons."}}, "run_times": {"this_property": ["r²SCAN+U single point with band energies, 5 runs (36 atoms, 120 k-points, spin-polarised): from 35 s (bands at 52 k-points) to 9.4 min (bands at 320 k-points) on 16 vCPUs (AMD EPYC), summing to 21 min.", "BoltzTraP2, band interpolation and Boltzmann transport (36 atoms, 20 bands, 515 irreducible k-points): 12 s on 4 vCPUs (AMD EPYC).", "Together these used 5.5 vCPU-hours."]}}